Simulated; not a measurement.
{"formula": "Zr3Ti2Cu3", "space_group": "Immm", "property": "relaxed structure and formation energy", "method": {"name": "r²SCAN", "program": "dft", "known_error": "On alloys and other crystals with few anions or none in our tests, it missed measured formation enthalpies by 0.05 eV per atom and volumes by 1.5% on average. Its competing phases and elements may have used any of our builds. Put on one zero, their energies agreed within 0.13 meV per atom in nine of ten, but about one magnetic run in fifty ended in another state."}, "notes": ["A learned potential took the relaxation's first steps, and DFT finished it. No distortion of lower symmetry was looked for, except any that an order of spins or orbitals brings, so the crystal may be unstable against one.", "The hull is built from a list of measured and predicted phases of these elements, in the same method. Most of those were relaxed by a learned potential and then loosely by DFT, which in a few left the potential's cell as it was.", "In our tests the cohesive energies of 22 transition metals missed by 0.4 eV per atom on average, and a compound carries its elements' errors in proportion.", "The states at the Fermi level are averaged over about 0.1 eV.", "A label such as Zr1 counts that element's sites, in the structure's order.", "The formation energy is relative to ω-Zr (lower in r²SCAN than its usual form), ω-Ti (lower in r²SCAN than its usual form) and fcc Cu.", "Our list of phases has no other structure of this formula, so none was compared.", "r²SCAN can give a metal moments that are too large, or that the real one lacks, and can choose the wrong order."], "values": {"formation_energy_eV_per_atom": -0.068, "energy_above_hull_meV_per_atom": 65, "cohesive_energy_eV_per_atom": 4.83, "band_gap_eV": 0.0, "states_at_fermi_level_per_eV_per_atom": 0.87, "unenhanced_sommerfeld_coefficient_mJ_per_K2_per_mol_of_atoms": 2.04, "density_g_per_cm3": 6.71, "volume_Å3_per_atom": 17.33, "magnetic_order": "ferrimagnetic", "kind_of_order_is_decided_in_this_method": true, "net_moment_μB_per_formula_unit": 0.46, "dimensions_of_bonding": 3, "is_polar": false, "nearest_neighbours_Å": {"Ti–Cu": 2.62, "Zr–Cu": 2.79}, "neighbours": {"Zr1": "8 Cu (4 at 2.79 and 4 at 2.96 Å) and 6 Zr (2 at 3.23 and 4 at 3.25 Å)", "Zr2": "6 Cu (4 at 2.80 and 2 at 2.83 Å), 4 Ti (2 at 3.02 and 2 at 3.19 Å) and 4 Zr (2 at 3.23 and 2 at 3.25 Å)", "Ti": "2 Cu at 2.62 Å, 6 Ti (4 at 2.81 and 2 at 3.23 Å) and 4 Zr (2 at 3.02 and 2 at 3.19 Å)", "Cu1": "8 Zr (4 at 2.79 and 4 at 2.83 Å) and 2 Cu at 3.23 Å", "Cu2": "2 Ti at 2.62 Å and 6 Zr (4 at 2.80 and 2 at 2.96 Å)"}, "lowest_mixture_of_other_formulas": [{"formula": "Zr2Cu", "space_group": "I4/mmm", "share_of_atoms": 0.462, "formation_energy_eV_per_atom": -0.128, "structure_is_from": "the Materials Project"}, {"formula": "Ti2Cu", "space_group": "I4/mmm", "share_of_atoms": 0.375, "formation_energy_eV_per_atom": -0.117, "structure_is_from": "the Materials Project"}, {"formula": "Zr7Cu10", "space_group": "Cmce", "share_of_atoms": 0.164, "formation_energy_eV_per_atom": -0.183, "structure_is_from": "the Materials Project"}], "energy_above_that_mixture_meV_per_atom": 65}, "structure": {"cell": {"a": 3.23, "b": 4.552, "c": 18.857}, "sites": [["Zr", "2a", 0, 0, 0], ["Zr", "4j", 0.5, 0, 0.3768], ["Ti", "4i", 0, 0, 0.2413], ["Cu", "2c", 0.5, 0.5, 0], ["Cu", "4j", 0.5, 0, 0.1318]], "relaxed_in": "r²SCAN", "before_relaxation": {"source": "a calculated one from the Alexandria database", "space_group": "Immm", "cell": {"a": 3.136, "b": 4.696, "c": 19.021}, "sites": [["Zr", "2a", 0, 0, 0], ["Zr", "4j", 0.5, 0, 0.3739], ["Ti", "4i", 0, 0, 0.2407], ["Cu", "2c", 0.5, 0.5, 0], ["Cu", "4j", 0.5, 0, 0.1292]]}}, "run_times": {"relaxation_and_ground_state": ["The learned potential PET-MAD, first guess at the structure, which DFT may not use (8 atoms): 13 s on 4 vCPUs (AMD EPYC).", "r²SCAN single point, 14 runs (8 atoms): from 11 s (400 k-points, light settings) to 42 s (400 k-points, spin-polarised, light settings) on 4 vCPUs (AMD EPYC), summing to 6.3 min.", "r²SCAN single point, 14 runs (spin-polarised): from 14 s (8 atoms, 640 k-points) to 91 s (16 atoms, 240 k-points, light settings) on 16 vCPUs, summing to 9.0 min.", "r²SCAN relaxation, 4 runs (spin-polarised): from 16 s (8 atoms, 336 k-points, 4 steps) to 78 s (16 atoms, 144 k-points, 7 steps) on 16 vCPUs (AMD EPYC), summing to 3.2 min.", "r²SCAN single point, 6 runs (16 atoms, spin-polarised, light settings): from 40 s to 2.9 min (both of those: 196 k-points) on 16 vCPUs (AMD EPYC), summing to 9.6 min.", "r²SCAN single point with band energies (8 atoms, 784 k-points, bands at 282 k-points, spin-polarised): 26 s on 16 vCPUs (AMD EPYC).", "Together these used 6.4 vCPU-hours."]}}